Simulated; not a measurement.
{"formula": "LaZr3F15", "space_group": "R3m", "property": "lattice thermal conductivity", "of": {"temperature_K": 600}, "method": {"name": "the phonons' Boltzmann equation by relaxation times, with three-phonon and isotope scattering, and wave-like tunnelling between branches, on forces from r²SCAN", "program": "The DFT code and phono3py 4.13, with our own scripts for the force constants", "known_error": "In our tests near 300 K, some in PBEsol, crystals that were too anharmonic for this method or had imaginary modes came out at 0.3 to 4 times the measured value."}, "notes": ["The crystal is taken as perfectly ordered, and any mixing of its elements on one kind of site, as in a solid solution, would usually lower the conductivity, and greatly if their masses differ widely.", "An element's sites are numbered in the order in which the structure lists them.", "Wavevectors q are in the reciprocal axes of the conventional cell. After ≡ comes the shortest equivalent one.", "The remaining notes are on the crystal's structure and ground state.", "The gap of a halide in r²SCAN is typically 25 to 35% too narrow, by our tests."], "caution": "Some of these results are doubtful; see the notes after them.", "values": {"conductivity_W_per_m_K": null}, "structure": {"cell": {"a": 12.407, "c": 6.213}, "sites": [["La", "3a", 0, 0, 0.0217], ["Zr", "9b", 0.1442, 0.8558, 0.5161], ["F", "9b", 0.0741, 0.9259, 0.3107], ["F", "9b", 0.0801, 0.9199, 0.755], ["F", "9b", 0.2189, 0.7811, 0.7028], ["F", "18c", 0.0802, 0.3746, 0.2954]], "relaxed_in": "r²SCAN", "starting_structure": "a calculated one from the Open Quantum Materials Database"}, "ground_state": {"method": "r²SCAN", "program": "dft", "energy_above_hull_meV_per_atom": 23, "magnetic_order": "none"}, "notes_on_the_results": {"notes": ["The conductivity isn't settled, since the fitted force constants give imaginary phonons, among them one of 15i cm⁻¹ at q = (0, 1/2, 1) ≡ (1/2, 1/2, 0) (in the Brillouin zone of R3m), with 96% of its kinetic energy on F (55% on F2 and 29% on F1), so the crystal may be unstable at 0 K in this method, though the error from the fit or the k-points can be as large in a soft mode.", "With the imaginary modes simply left out, phono3py gives 0.81 W/(m K) at 600 K, as a mean over directions, with principal values from 0.79 to 0.85. That is by relaxation times and tunnelling, and without four-phonon scattering. It may be far off, and counts as no value. In our test in DFT, five real crystals with modes of up to 110i cm⁻¹ came out at 0.3 to 1.9 times their measured conductivities.", "Its harmonic spectrum, by frozen waves, leaves it unsettled whether any mode is imaginary. The lowest came out at 12i cm⁻¹ at q = (0, 1/2, 1) ≡ (1/2, 1/2, 0)."]}, "run_times": {"this_property": ["Drawing of randomly displaced supercells: 1 s on 4 vCPUs (AMD EPYC).", "r²SCAN single point, 62 runs: from 8 s (76 atoms, 4 k-points) to 25 s (95 atoms, 9 k-points) on 16 vCPUs, summing to 13 min.", "r²SCAN single point, 16 runs: from 12 s (57 atoms, 2 k-points) to 22 s (57 atoms, 4 k-points) on 4 vCPUs (AMD EPYC), summing to 4.3 min.", "r²SCAN DFPT permittivity and Born charges with their ground state (19 atoms, 54 k-points, further k-points of its own for the field's response): 16 s on 16 vCPUs (AMD EPYC).", "phono3py, harmonic phonons, after a fit of force constants to given forces (19 atoms, 675 q-points): 94 s on 16 vCPUs (AMD EPYC).", "phono3py, phonon Boltzmann transport by relaxation times with three-phonon scattering, after a fit of force constants to given forces (19 atoms, 675 q-points): 6.9 min on 16 vCPUs (AMD EPYC).", "Together these used 6.0 vCPU-hours."]}}